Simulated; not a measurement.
{"formula": "KScO2", "space_group": "P6_3/mmc", "property": "relaxed structure and formation energy", "method": {"name": "r²SCAN", "program": "dft", "known_error": "On oxides and halides in our tests, it missed measured formation enthalpies by 0.07 eV per atom and volumes by 1% on average. Its competing phases and elements may have used any of our builds. Put on one zero, their energies agreed within 0.13 meV per atom in nine of ten, but about one magnetic run in fifty ended in another state."}, "notes": ["A learned potential took the relaxation's first steps, and DFT finished it. No distortion of lower symmetry was looked for, except any that an order of spins or orbitals brings, so the crystal may be unstable against one.", "The hull is built from a list of measured and predicted phases of these elements, in the same method. Most of those were relaxed by a learned potential and then loosely by DFT, which in a few left the potential's cell as it was.", "In our tests the cohesive energies of 22 transition metals missed by 0.4 eV per atom on average, and a compound carries its elements' errors in proportion.", "The formation energy is relative to bcc K, hcp Sc (ferromagnetic in r²SCAN, unlike the real metal; the moments lower that metal by about 40 meV per Sc atom) and O₂ molecules.", "The gap in r²SCAN is typically 20 to 30% too narrow, by our tests."], "caution": "Some of these results are doubtful; see the notes after them.", "structure": {"cell": {"a": 3.211, "c": 12.209}, "sites": [["K", "2c", "1/3", "2/3", 0.25], ["Sc", "2a", 0, 0, 0], ["O", "4f", "1/3", "2/3", 0.589]], "relaxed_in": "r²SCAN", "before_relaxation": {"source": "a calculated one from the Open Quantum Materials Database", "space_group": "P6_3/mmc", "cell": {"a": 3.21, "c": 12.193}, "sites": [["K", "2c", "1/3", "2/3", 0.25], ["Sc", "2a", 0, 0, 0], ["O", "4f", "1/3", "2/3", 0.5897]]}}, "values": {"formation_energy_eV_per_atom": -3.025, "energy_above_hull_meV_per_atom": 0, "cohesive_energy_eV_per_atom": 5.66, "band_gap_eV": 4.3, "gap_is_direct": false, "least_direct_gap_eV": 4.79, "density_g_per_cm3": 3.54, "volume_Å3_per_atom": 13.63, "magnetic_order": "none", "dimensions_of_bonding": 3, "is_polar": false, "nearest_neighbours_Å": {"Sc–O": 2.15, "K–O": 2.7}, "neighbours": {"K": "6 O at 2.70 Å [distorted KO₆ trigonal prism]", "Sc": "6 O at 2.15 Å [ScO₆ octahedron, angles 83 to 97°]", "O": "3 Sc at 2.15 Å and 3 K at 2.70 Å"}, "shortest_distances_of_other_pairs_Å": {"K–K": 3.21, "Sc–Sc": 3.21, "K–Sc": 3.57}, "lowest_mixture_of_other_formulas": [{"formula": "K14Sc4O13", "space_group": "P2_1/c", "share_of_atoms": 0.554, "formation_energy_eV_per_atom": -2.158, "structure_is_by_analogy": true}, {"formula": "Sc2O3", "space_group": "Ia-3", "share_of_atoms": 0.446, "formation_energy_eV_per_atom": -3.857, "structure_is_from": "the Materials Project"}], "energy_above_that_mixture_meV_per_atom": -108}, "measured": ["Measured on KScO2 (α-NaFeO2 type, R-3m): density 3.46 g/cm³ (powder)."], "notes_on_the_results": {"notes": ["Through its 6 O, Sc shares edges with 6 Sc. That count leaves out K.", "Another structure of this formula, one from the Materials Project in space group R-3m, is level with the crystal, and has nearly the same volume.", "The relaxed crystal is itself among the listed phases, one built by analogy with a form of RbScO₂.", "No moments survive from a start with parallel spins.", "The band gap is indirect, from Γ to M. The least direct gap lies at M."]}, "run_times": {"relaxation_and_ground_state": ["The learned potential PET-MAD, first guess at the structure, which DFT may not use (8 atoms): 13 s on 4 vCPUs (Intel Xeon).", "r²SCAN single point, 2 runs (8 atoms): 5 s (98 k-points, spin-polarised) and 8 s (432 k-points) on 4 vCPUs (Intel Xeon).", "r²SCAN relaxation (8 atoms, 98 k-points, 5 steps): 6 s on 4 vCPUs (Intel Xeon).", "r²SCAN single point with band energies, 3 runs (8 atoms, 98 k-points): from 4 s (bands at 10 k-points) to 10 s (bands at 78 k-points) on 4 vCPUs (Intel Xeon), summing to 21 s.", "Together these used 3.5 vCPU-minutes."]}}